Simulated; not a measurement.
{"formula": "K3La2PaSe6", "space_group": "C2/m", "property": "relaxed structure and formation energy", "method": {"name": "r²SCAN+rVV10", "program": "dft", "known_error": "On compounds of Pa to Cm in our tests, with or without rVV10, it missed over 50 measured formation enthalpies by 0.07 to 0.08 eV per atom and 147 volumes by 2.2% on average. Its competing phases and elements may have used any of our builds. Put on one zero, their energies agreed within 0.13 meV per atom in nine of ten, but about one magnetic run in fifty ended in another state."}, "notes": ["A learned potential took the relaxation's first steps, and DFT finished it. No distortion of lower symmetry was looked for, except any that an order of spins or orbitals brings, so the crystal may be unstable against one.", "The values with spin–orbit coupling rest on a further run, with no atom moved and the spins started along c. All the others leave it out. With Pa to Cm we haven't tested the coupling's effect on the formation energy against measurement, and it can differ much between functionals and between programs.", "The hull is built from a list of measured and predicted phases of these elements, in the same method. Most of those were relaxed by a learned potential and then loosely by DFT, which in a few left the potential's cell as it was.", "In our tests the cohesive energies of Th to Cm missed by up to 1 eV per atom.", "The states at the Fermi level are averaged over about 0.1 eV.", "A label such as K1 counts that element's sites, in the structure's order.", "The formation energy is relative to bcc K, double hcp La, tetragonal Pa and trigonal Se.", "Our list of phases has no other structure of this formula, so none was compared.", "Few compounds of Pa have been made, so a missing competing phase is likelier than usual.", "A partly filled 5f shell has several states in r²SCAN, and a calculation can end in one that is up to 0.1 eV per atom above the lowest, with another gap and another ranking of the magnetic orders.", "The moments on protactinium are the spins alone, without the orbital moment, which opposes the spin and is usually as large or larger. The real moments on protactinium, and their order, may be quite different, or they may vanish.", "Protactinium has no stable isotope, so this crystal is radioactive.", "r²SCAN puts the filled 5f levels of protactinium too high and the empty ones too low, which can close a gap.", "r²SCAN+rVV10 can give a metal moments that are too large, or that the real one lacks, and can choose the wrong order."], "values": {"formation_energy_eV_per_atom": -1.901, "energy_above_hull_meV_per_atom": 26, "cohesive_energy_eV_per_atom": 4.76, "band_gap_eV": 0.0, "states_at_fermi_level_per_eV_per_atom": 0.48, "unenhanced_sommerfeld_coefficient_mJ_per_K2_per_mol_of_atoms": 1.13, "density_g_per_cm3": 4.91, "volume_Å3_per_atom": 31.01, "magnetic_order": "antiferromagnetic", "kind_of_order_is_decided_in_this_method": true, "net_moment_μB_per_formula_unit": 0.0, "formation_energy_with_spin_orbit_eV_per_atom": -1.899, "band_gap_with_spin_orbit_eV": 0.0, "states_at_fermi_level_with_spin_orbit_per_eV_per_atom": 0.46, "dimensions_of_bonding": 3, "is_polar": false, "nearest_neighbours_Å": {"Pa–Se": 2.93, "La–Se": 3.02, "K–Se": 3.28}, "neighbours": {"K1": "6 Se (4 at 3.29 and 2 at 3.36 Å) [KSe₆ octahedron, angles 80 to 100°]", "K2": "6 Se (2 at 3.28, 2 at 3.29 and 2 at 3.34 Å) [KSe₆ octahedron, angles 80 to 98°]", "La": "6 Se (2 at 3.02, 2 at 3.03 and 2 at 3.04 Å) [LaSe₆ octahedron, angles 84 to 94°]", "Pa": "6 Se (2 at 2.93 and 4 at 2.94 Å) [PaSe₆ octahedron]", "Se1": "1 Pa at 2.93 Å, 2 La at 3.02 Å and 3 K (2 at 3.29 and 1 at 3.36 Å)", "Se2": "1 Pa at 2.94 Å, 2 La at 3.03 and 3.04 Å and 3 K (1 at 3.28, 1 at 3.29 and 1 at 3.34 Å)"}, "lowest_mixture_of_other_formulas": [{"formula": "KLaSe2", "space_group": "R-3m", "share_of_atoms": 0.667, "formation_energy_eV_per_atom": -2.097, "structure_is_by_analogy": true}, {"formula": "K2PaSe3", "space_group": "C2/m", "share_of_atoms": 0.25, "formation_energy_eV_per_atom": -1.662, "structure_is_from": "Alexandria"}, {"formula": "PaSe", "space_group": "C2/m", "share_of_atoms": 0.083, "formation_energy_eV_per_atom": -1.358, "structure_is_by_analogy": true}], "energy_above_that_mixture_meV_per_atom": 26}, "structure": {"cell": {"a": 7.535, "b": 13.066, "c": 7.967, "beta": 108.4}, "sites": [["K", "2a", 0, 0, 0], ["K", "4g", 0, 0.3308, 0], ["La", "4h", 0, 0.165, 0.5], ["Pa", "2d", 0, 0.5, 0.5], ["Se", "4i", 0.2501, 0, 0.7176], ["Se", "8j", 0.2331, 0.3376, 0.7158]], "relaxed_in": "r²SCAN+rVV10", "before_relaxation": {"source": "a calculated one from the Alexandria database", "space_group": "C2/m", "cell": {"a": 7.563, "b": 13.096, "c": 8.11, "beta": 108.14}, "sites": [["K", "2a", 0, 0, 0], ["K", "4g", 0, 0.3313, 0], ["La", "4h", 0, 0.1665, 0.5], ["Pa", "2d", 0, 0.5, 0.5], ["Se", "4i", 0.2503, 0, 0.7121], ["Se", "8j", 0.2312, 0.3396, 0.7123]]}}, "notes_on_the_results": {"notes": ["Through its 6 Se, La shares edges with 3 La and 3 Pa. Through its 6 Se, Pa shares edges with 6 La. That count leaves out K."]}, "run_times": {"relaxation_and_ground_state": ["The learned potential PET-MAD, first guess at the structure, which DFT may not use (12 atoms): 9 s on 4 vCPUs (Intel Xeon).", "r²SCAN+rVV10 single point (12 atoms, 3×3×3 k-mesh, spin-polarised): 31 s on 4 vCPUs (Intel Xeon).", "r²SCAN+rVV10 single point, 17 runs: from 9 s (12 atoms, 96 k-points, spin-polarised, light settings) to 2.6 min (48 atoms, 40 k-points, spin-polarised, light settings) on 16 vCPUs, summing to 13 min.", "r²SCAN+rVV10 relaxation, 2 runs (spin-polarised): 28 s (12 atoms, 5×5×5 k-mesh, 5 steps) and 76 s (24 atoms, 75 k-points, 4 steps) on 16 vCPUs (Intel Xeon).", "r²SCAN+rVV10 single point with band energies (24 atoms, 144 k-points, bands at 119 k-points, spin-polarised): 5.0 min on 16 vCPUs (Intel Xeon).", "r²SCAN+rVV10 single point with density of states (24 atoms, 30 k-points, 240-point k-mesh for the density of states, spin-polarised): 2.7 min on 16 vCPUs (Intel Xeon).", "r²SCAN+rVV10+SOC single point with density of states (24 atoms, 30 k-points, 240-point k-mesh for the density of states): 5.1 min on 16 vCPUs (Intel Xeon).", "Together these used 7.4 vCPU-hours."]}}